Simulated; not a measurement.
{"formula": "Y3ZnGe2", "space_group": "Pnma", "property": "Bader charges", "method": {"name": "r²SCAN, with Bader's analysis of the density", "program": "our DFT code", "known_error": "In our tests on over 100 crystals, our DFT code's and VASP's mean charges of an element differed by 0.01 e in the median, and by about 0.3 e at most, in perchlorates, where our DFT code's match a calculation with all the electrons."}, "notes": ["Sites are numbered by element in the order of the structure's list, and are given only where an element's atoms differ by 0.05 e or more.", "A Bader charge is not an oxidation state: in a salt it's usually smaller, and in an alloy it also counts how the atoms share the space.", "Our own script averages the atoms' charges, and gives any maximum of the density on a bond between two like atoms of a non-metal or metalloid to those atoms.", "Electrons between the atoms, as in an electride, count as an atom's unless the density has a maximum there."], "caution": "The crystal's structure or ground state is in some doubt; see the notes after the results.", "values": {"mean_charges_e": {"Y": 1.54, "Zn": -0.82, "Ge": -1.9}, "charges_of_unlike_sites_e": {"Y1": 1.58, "Y2": 1.5, "Y3": 1.54, "Ge1": -2.03, "Ge2": -1.76}, "mean_basin_volumes_Å3": {"Y": 17.8, "Zn": 21.3, "Ge": 32.2}}, "structure": {"cell": {"a": 11.468, "b": 4.191, "c": 11.583}, "sites": [["Y", "4c", 0.0572, 0.25, 0.1216], ["Y", "4c", 0.2027, 0.25, 0.803], ["Y", "4c", 0.3729, 0.25, 0.0635], ["Zn", "4c", 0.1387, 0.25, 0.3598], ["Ge", "4c", 0.3121, 0.25, 0.4985], ["Ge", "4c", 0.4793, 0.25, 0.8204]], "relaxed_in": "r²SCAN", "starting_structure": "a calculated one from the Alexandria database"}, "ground_state": {"method": "r²SCAN", "program": "our DFT code", "energy_above_hull_meV_per_atom": 53, "magnetic_order": "ferromagnetic", "kind_of_order_is_decided_in_this_method": false}, "notes_on_the_results": {"notes": ["The remaining notes are on the crystal's structure and ground state.", "The magnetic order is undecided, since the lowest states are too close to rank with confidence. DFT often gives a metal weak moments that the real one lacks, so this one's may not be real."]}, "run_times": {"this_property": ["Our DFT code, r²SCAN single point with Bader charges (24 atoms, 144 k-points, spin-polarised): 6.6 min on 16 vCPUs (Intel Xeon)."]}}